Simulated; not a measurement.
{"formula": "Pd3Pt2Zn", "space_group": "Cmmm", "property": "electric field gradients and quadrupole couplings", "method": {"name": "r²SCAN", "program": "our DFT code", "known_error": "These runs use's own PAW data, which differ from the ground state's."}, "notes": ["The gradients are for atoms at rest. Vzz is the tensor's principal value of largest size. A coupling is the size of eQVzz/h, for the isotope's tabulated quadrupole moment Q (Stone, IAEA, INDC(NDS)-0833, 2021). A site's number counts its element's sites in the structure's order.", "Spin–orbit coupling is left out, which can move the gradients at and beside Pt. In our tests it moved some heavy elements' by next to nothing, and Bi's in Bi₂Se₃ by over half.", "We haven't compared a gradient at Pt with measurement, so the known error doesn't cover it."], "caution": "Some of these results are doubtful; see the notes after them.", "values": {"sites": {"Pd1": {"Vzz_1e21_V_per_m2": 3.84, "asymmetry": 0.0, "isotope": "105Pd", "quadrupole_coupling_size_MHz": 61.3, "highest_NQR_line_MHz": 18.4}, "Pd2": {"Vzz_1e21_V_per_m2": 1.95, "asymmetry": 0.27, "isotope": "105Pd", "quadrupole_coupling_size_MHz": 31.1, "highest_NQR_line_MHz": 9.19}, "Pt": {"Vzz_1e21_V_per_m2": 1.13, "asymmetry": 0.88, "Vzz_axis": "along b"}, "Zn": {"Vzz_1e21_V_per_m2": -0.7, "asymmetry": 0.35, "isotope": "67Zn", "quadrupole_coupling_size_MHz": 2.07, "highest_NQR_line_MHz": 0.608}}}, "structure": {"cell": {"a": 3.826, "b": 11.716, "c": 3.946}, "sites": [["Pd", "2a", 0, 0, 0], ["Pd", "4j", 0, 0.163, 0.5], ["Pt", "4i", 0, 0.3343, 0], ["Zn", "2c", 0.5, 0, 0.5]], "relaxed_in": "r²SCAN", "starting_structure": "a guess, made by putting other elements into another crystal's structure, and relaxing or resizing it with learned potentials"}, "ground_state": {"method": "r²SCAN", "program": "our DFT code", "energy_above_hull_meV_per_atom": 5, "magnetic_order": "none"}, "notes_on_the_results": {"notes": ["At Pt, a coarser mesh of k-points changes the gradient by 11%.", "By Löwdin's projections in our DFT code, Pt's d orbitals hold 9.08 electrons, and dxy + dx²−y² − (dxz + dyz)/2 − dz² is −0.02, with z along the axis of Vzz. These counts move charge from anions to cations, so they compare only between sites with like neighbours, and to about 0.03 electron. A positive imbalance makes Vzz more positive, but uneven p orbitals, which aren't counted, often outweigh it.", "The gradient at Pd1, Pd2 and Pt is what is left of large parts that cancel. In our repeats of gradients over 0.3 × 10²¹ V/m² that passed our other checks, our DFT code's and VASP's sizes differed by over a quarter at 3 of 36 sites of Pd.", "At Pd1, Pd2 and Zn, a coarser mesh of k-points may change the gradient by up to a quarter, or by 0.04 × 10²¹ V/m² where it is small.", "Where the asymmetry is near 1, Vzz's sign and axis say little."]}, "run_times": {"this_property": ["Our DFT code, r²SCAN single point with electric field gradients (6 atoms, 4,500 k-points): 98 s on 4 vCPUs (Intel Xeon).", "Our DFT code, r²SCAN single point with electric field gradients on a coarser k-mesh as a check (6 atoms, 2,112 k-points): 51 s on 4 vCPUs (Intel Xeon).", "Our DFT code, r²SCAN single point (6 atoms, 972 k-points): 24 s on 4 vCPUs (AMD EPYC).", "Together these used 12 vCPU-minutes."]}}